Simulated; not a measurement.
{"formula": "Fe7(HPO4)4(PO4)2", "space_group": "P-1", "property": "Bader charges", "method": {"name": "r²SCAN+U (U = 2.5 eV on Fe), with Bader's analysis of the density", "program": "our DFT code", "known_error": "In our tests on over 100 crystals, our DFT code's and VASP's mean charges of an element differed by 0.01 e in the median, and by about 0.3 e at most, in perchlorates, where our DFT code's match a calculation with all the electrons."}, "notes": ["Sites are numbered by element in the order of the structure's list, and are given only where an element's atoms differ by 0.05 e or more.", "A Bader charge is not an oxidation state: in a salt it's usually smaller, and in an alloy it also counts how the atoms share the space.", "Our own script averages the atoms' charges, and gives any maximum of the density on a bond between two like atoms of a non-metal or metalloid to those atoms.", "The remaining notes are on the crystal's structure and ground state.", "In our tests on oxides, the gap in r²SCAN with a U missed measured ones by 0.5 eV on average, and was about as often too wide as too narrow.", "r²SCAN+U can choose the wrong magnetic order, or give one to a crystal that really has none."], "caution": "The crystal's structure or ground state is in some doubt; see the notes after the results.", "structure": {"cell": {"a": 6.606, "b": 8.024, "c": 9.445, "alpha": 103.32, "beta": 109.65, "gamma": 101.39}, "sites": [["Fe", "1a", 0, 0, 0], ["Fe", "2i", 0.0554, 0.7097, 0.5145], ["Fe", "2i", 0.2662, 0.8079, 0.2758], ["Fe", "2i", 0.3909, 0.4569, 0.1182], ["H", "2i", 0.1833, 0.8773, 0.8095], ["H", "2i", 0.3375, 0.258, 0.5806], ["P", "2i", 0.0855, 0.5812, 0.8306], ["P", "2i", 0.2263, 0.1426, 0.7779], ["P", "2i", 0.4073, 0.2215, 0.3692], ["O", "2i", 0.0157, 0.1651, 0.6613], ["O", "2i", 0.0569, 0.545, 0.6559], ["O", "2i", 0.1022, 0.7796, 0.9025], ["O", "2i", 0.1218, 0.5427, 0.1651], ["O", "2i", 0.2155, 0.9369, 0.7298], ["O", "2i", 0.2321, 0.1862, 0.9456], ["O", "2i", 0.2727, 0.0424, 0.2322], ["O", "2i", 0.2571, 0.255, 0.4693], ["O", "2i", 0.3016, 0.5416, 0.921], ["O", "2i", 0.3818, 0.7966, 0.5097], ["O", "2i", 0.4345, 0.2429, 0.7582], ["O", "2i", 0.4529, 0.3735, 0.3068]], "relaxed_in": "r²SCAN+U (U = 2.5 eV on Fe)", "starting_structure": "a measured one from the Crystallography Open Database"}, "values": {"mean_charges_e": {"Fe": 1.55, "H": 0.66, "P": 3.88, "O": -1.53}, "charges_of_unlike_sites_e": {"O1": -1.55, "O2": -1.54, "O3": -1.54, "O4": -1.54, "O5": -1.49, "O6": -1.55, "O7": -1.54, "O8": -1.46, "O9": -1.55, "O10": -1.55, "O11": -1.54, "O12": -1.54}, "mean_basin_volumes_Å3": {"Fe": 10.1, "H": 1.2, "P": 2.8, "O": 14.3}}, "ground_state": {"method": "r²SCAN+U", "program": "our DFT code", "energy_above_hull_meV_per_atom": 3, "magnetic_order": "ferrimagnetic", "kind_of_order_is_decided_in_this_method": false}, "notes_on_the_results": {"notes": ["The remaining notes are on the crystal's structure and ground state.", "The magnetic order is undecided, since the lowest states are too close to rank with confidence."]}, "run_times": {"this_property": ["Our DFT code, r²SCAN+U single point with Bader charges (41 atoms, 96 k-points, spin-polarised): 2.9 min on 16 vCPUs (AMD EPYC)."]}}